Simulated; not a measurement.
{"film": "amorphous Ga–Zn oxide (Ga:Zn = 1:2)", "defect": "an oxygen vacancy", "method": "Plane-wave PAW DFT in VASP 6.6.1, with the potentials In_d, Ga_d_GW, Zn, O and H, at 450 eV, in a periodic amorphous cell of about 72 metal atoms, made self-consistent at the one k-point (¼, ¼, ¼). Each run begins with a rough one in PBEsol, which in a charged cell gives a BRMIX warning, as it starts from neutral atoms. Every run is a single point at a structure that r²SCAN relaxed in our DFT code, in a cell that a learned potential had quenched. A defect's structure is a minimum from a search about one site. It needn't be the lowest there, nor its charge the stable one. The cell has one defect for about 100 O, and a uniform background cancels any charge. Its O are matched to the perfect film's by the least movement, which also names any vacant site, and a distance from the defect is from the nearest of that site and its H. r²SCAN and LAK are meta-GGAs, and HSE06 is a screened hybrid. A hyperfine coupling, as ESR or ENDOR sees it, is between the cell's one unpaired electron and a nucleus, with the atoms at rest, scalar relativity and no spin–orbit coupling. It has an isotropic (Fermi contact) part and a dipolar one, and its principal values include both. The core's polarisation is included for O, and left out for the metals. The nuclear g-factors are 5.586 for ¹H, −0.758 for ¹⁷O, 1.231 for ¹¹⁵In, 1.344 for ⁶⁹Ga and 0.350 for ⁶⁷Zn, from PySCF's table. An atom's spin is that within its own sphere, so the atoms' spins add up to less than one, and H's small sphere holds only about 37% of a neutral H atom's. The spread is the share of the atoms over which the spin lies, by the participation ratio of their spins' sizes. The pattern's standard deviation is that in field of all the ESR lines together, resolved splittings included, from the couplings of all the cell's In, Ga and H, taken as those isotopes, over all directions, at a g of 2 and in a much greater field. It isn't one line's width, and where one nucleus gives most of it, ESR may see separate lines. In, Ga and Zn count as bonded to O within 2.65, 2.35 and 2.5 Å, and to H within 2.45, 2.2 and 2.25, and H to O within 1.3.", "film's_making": "The film is modelled by 7 cubic, periodic and stoichiometric cells of 156 atoms, with no surface and no hydrogen of their own. A learned potential cooled each from a melt, at 30 K/ps from 1,900 to 700 K, at no pressure. Most compositions were cooled more slowly, but those like this one then tend to crystallise. 1 more of this film's cells was dropped for beginning to crystallise. r²SCAN relaxed the cells to zero pressure, though a cube keeps a shear stress of about 1 GPa, and aged them: it put a vacancy (neutral, and +2) or a proton at each O, or a hydride beside each metal atom, relaxed, undid that and relaxed again, and kept any form that was over 0.04 eV lower with no O–O or metal–metal bond. A wider search can still find lower ones. A sputtered or ALD film isn't made so, and its structure may differ.", "known_errors": "Such a form is almost never the stable one, and many sites have none. Of about 2,100, 99% lay over the mean of the two neighbouring charges in HSE06, and a neutral H atom by 1.7 to 3.2 eV. In eight small radicals in r²SCAN, each element's largest principal values were on average within 3% of those of PySCF with all electrons. In another, whose spin lies in a p orbital of O, r²SCAN's isotropic part there was 50% too large, and HSE06's 4%. At a Zn with spin in its d shell, the core's term that is left out can exceed the isotropic coupling. In six defects' cells in r²SCAN, four k-points moved the largest isotropic coupling by at most 3%, though in three the gap closed, so a larger cell, which wasn't tried, might not hold the electron so. LAK's and HSE06's values are at r²SCAN's structure, and would differ at their own. No second code has repeated a film.", "lab_check": "Against the largest principal values at ten nuclei, of interstitial Zn in ZnSe, H in CaF₂, muonium in MgO and the radicals ZnH, GaO and InO, HSE06's median miss was 5%, with eight within 30%, which passes our bars of 15% and three quarters. r²SCAN's was 5%, and LAK's 6%. But the only Ga and In among them, in GaO and InO, were 46 and 68% too small in HSE06, 30 and 44% in r²SCAN, and 10 and 12% in LAK. We found no measured coupling of a vacancy, or in a film.", "series": "Hyperfine couplings: oxygen vacancies in amorphous Ga–Zn oxide (Ga:Zn = 1:2)", "cell": {"name": "cell 3, site 96", "atoms_with_no_defect": "Ga24 Zn48 O84", "side_Å": 12.61, "film's_density_g/cm³": 5.14}, "charge": "+1", "metals_about_the_vacant_site_in_the_perfect_film": "GaZn3", "atoms_within_4_Å_of_the_defect_or_described_below,_by_their_numbers_in_this_cell,_xyz_in_Å": "the vacant site: 0.00 0.00 0.00; Zn 37: -0.25 -1.13 1.16; Zn 56: -0.06 1.74 0.82; Zn 35: -2.16 0.17 -0.30; O 122: -1.75 2.09 0.05; O 78: -1.86 -0.23 -2.16; O 97: -2.28 -1.57 0.74; O 89: 1.20 -0.27 -2.66; O 126: 0.01 -2.92 0.52; O 115: 0.26 -0.74 2.95; O 81: 1.58 2.68 0.31; Ga 8: -0.47 -1.09 -2.94; Zn 27: 2.60 -0.98 -1.65; O 105: 0.32 2.46 2.68; O 136: 0.18 -2.79 -2.38; Zn 33: 1.35 -3.43 -0.74; Zn 55: -1.92 -3.22 -0.45; Zn 46: 3.32 1.77 0.38; Zn 60: 1.04 0.78 3.61; O 132: 3.57 0.70 -1.24; Zn 71: -0.86 -1.68 4.11", "electrons": "one more than O²⁻, OH⁻, H⁻ and H₂ need", "spin's_spread": {"r²SCAN": 0.064, "LAK": 0.064, "HSE06": 0.055}, "atom_with_the_most_spin_in_its_sphere": {"r²SCAN": "Zn 37", "LAK": "Zn 37", "HSE06": "Zn 37"}, "nuclei,_which_are_any_H_and_the_atoms_with_the_most_spin_or_contact_density": [{"nucleus": "⁶⁷Zn of atom 37", "neighbours": "O at 1.90, 1.92 and 2.11 Å; nearest metal Zn at 2.74 Å", "from_the_defect_Å": 1.64, "in_the_perfect_film": "O at 1.87, 1.92, 1.95 and 2.09 Å; nearest metal Zn at 2.95 Å", "moved_from_there_Å": 0.31, "spin_in_s,_p_and_d": {"r²SCAN": "0.052 0.051 0.009", "LAK": "0.055 0.054 0.006", "HSE06": "0.058 0.054 0.008"}, "isotropic_coupling_MHz": {"r²SCAN": 237, "LAK": 236, "HSE06": 254}, "principal_values_MHz": {"r²SCAN": [225, 231, 256], "LAK": [224, 229, 256], "HSE06": [241, 246, 273]}}, {"nucleus": "⁶⁷Zn of atom 56", "neighbours": "O at 1.89, 1.96 and 2.03 Å; nearest metal Zn at 2.86 Å", "from_the_defect_Å": 1.92, "in_the_perfect_film": "O at 1.94, 1.94, 2.00 and 2.02 Å; nearest metal Zn at 2.90 Å", "moved_from_there_Å": 0.25, "spin_in_s,_p_and_d": {"r²SCAN": "0.033 0.039 0.013", "LAK": "0.032 0.040 0.013", "HSE06": "0.037 0.042 0.012"}, "isotropic_coupling_MHz": {"r²SCAN": 149, "LAK": 140, "HSE06": 162}, "principal_values_MHz": {"r²SCAN": [139, 144, 165], "LAK": [129, 133, 157], "HSE06": [152, 156, 179]}}, {"nucleus": "¹⁷O of atom 122", "neighbours_(and_how_many_O_each_metal_has)": "Zn at 1.89 Å (3 O), Zn at 2.00 Å (4 O), Zn at 2.05 Å (5 O), Zn at 2.08 Å (5 O)", "from_the_defect_Å": 2.73, "in_the_perfect_film": "Zn at 1.94 Å (4 O), Zn at 1.95 Å (4 O), Zn at 1.99 Å (4 O), Zn at 2.08 Å (5 O)", "moved_from_there_Å": 0.23, "spin_in_s,_p_and_d": {"r²SCAN": "0.006 0.068 0.000", "LAK": "0.007 0.070 0.000", "HSE06": "0.007 0.067 0.000"}, "isotropic_coupling_MHz": {"r²SCAN": -57.8, "LAK": -59.8, "HSE06": -60.9}, "principal_values_MHz": {"r²SCAN": [-44.5, -44.7, -84.3], "LAK": [-47.4, -47.5, -84.7], "HSE06": [-47.4, -47.7, -87.4]}}, {"nucleus": "¹⁷O of atom 115", "neighbours_(and_how_many_O_each_metal_has)": "Zn at 1.83 Å (3 O), Zn at 1.87 Å (4 O), Zn at 1.90 Å (3 O)", "from_the_defect_Å": 3.05, "in_the_perfect_film": "Zn at 1.84 Å (4 O), Zn at 1.85 Å (4 O), Zn at 1.87 Å (4 O)", "moved_from_there_Å": 0.19, "spin_in_s,_p_and_d": {"r²SCAN": "0.008 0.055 0.000", "LAK": "0.008 0.057 0.000", "HSE06": "0.008 0.052 0.000"}, "isotropic_coupling_MHz": {"r²SCAN": -69.7, "LAK": -72.6, "HSE06": -69.4}, "principal_values_MHz": {"r²SCAN": [-58.7, -59.2, -91.2], "LAK": [-62.4, -62.7, -92.8], "HSE06": [-58.5, -59.1, -90.6]}}, {"nucleus": "⁶⁷Zn of atom 35", "neighbours": "O at 1.92, 2.00, 2.02 and 2.04 Å; nearest metal Zn at 2.74 Å", "from_the_defect_Å": 2.19, "in_the_perfect_film": "O at 1.94, 1.96, 2.08, 2.13 and 2.31 Å; nearest metal Ga at 2.77 Å", "moved_from_there_Å": 0.2, "spin_in_s,_p_and_d": {"r²SCAN": "0.004 0.006 0.014", "LAK": "0.003 0.006 0.013", "HSE06": "0.005 0.008 0.012"}, "isotropic_coupling_MHz": {"r²SCAN": 16.9, "LAK": 11.9, "HSE06": 22.4}, "principal_values_MHz": {"r²SCAN": [12.7, 15.3, 22.7], "LAK": [7.6, 10.0, 18.1], "HSE06": [18.2, 20.5, 28.5]}}, {"nucleus": "⁶⁷Zn of atom 71", "neighbours": "O at 1.87, 1.96, 2.02 and 2.05 Å; nearest metal Zn at 2.76 Å", "from_the_defect_Å": 4.53, "in_the_perfect_film": "O at 1.85, 1.96, 1.99 and 2.08 Å; nearest metal Zn at 2.72 Å", "moved_from_there_Å": 0.18, "spin_in_s,_p_and_d": {"r²SCAN": "0.005 0.003 0.001", "LAK": "0.005 0.003 0.001", "HSE06": "0.004 0.003 0.001"}, "isotropic_coupling_MHz": {"r²SCAN": 21.5, "LAK": 19.8, "HSE06": 18.0}, "principal_values_MHz": {"r²SCAN": [20.7, 21.0, 22.9], "LAK": [18.9, 19.2, 21.2], "HSE06": [17.3, 17.5, 19.2]}}], "ESR_pattern's_standard_deviation_mT": {"whole": {"r²SCAN": 3.2, "LAK": 2.8, "HSE06": 2.8}, "without_the_nucleus_that_adds_most": {"r²SCAN": 1.4, "LAK": 1.1, "HSE06": 0.9}}, "run_times": ["r²SCAN single point with spin, and hyperfine couplings, in VASP (155 atoms): 1,208 s on 16 vCPUs (AMD EPYC).", "LAK single point with spin, and hyperfine couplings, in VASP (155 atoms): 1,965 s on 16 vCPUs (Intel Xeon).", "HSE06 single point with spin, and hyperfine couplings, in VASP (155 atoms): 3,566 s on 32 vCPUs (Intel Xeon)."]}